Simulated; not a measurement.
{"formula": "C26H34N2O4S4", "space_group": "P-1", "property": "orbital make-up of the electronic states", "method": {"name": "r²SCAN+rVV10, with Löwdin's projections of the states", "program": "our DFT code", "known_error": "In our tests on 61 crystals, our DFT code and VASP agreed within 0.05 eV on a centre and 1 point on a share nine times in ten, but another choice of orbitals often changes a share by 10 to 60% of itself, and typically moves a centre by 0.1 eV, or by 0.3 for an early metal's d and 0.7 for a metal's p."}, "notes": ["Our DFT code projects the states on free atoms' orbitals, made orthogonal by Löwdin's method, and our own script averages over energy, so counts and shares are approximate.", "A shell's centre is the mean energy of the middle 80% of its filled states, over all its element's atoms, and its marks are the means around their 10% and 90% points. Its count includes its share of the bonds, so a formally empty shell has one too.", "Energies are from the valence-band top, and states are counted down to −12 eV. A shell may have gaps between its marks, so its centre is a mean and needn't be a level. Weight in a distant band can pull a mark far out, and the centre too.", "The shares of the highest filled and the lowest empty state are means over any states that are degenerate with them. Those within 0.3 eV can differ, since a flatter band nearby can outweigh that state.", "The rest of the states lies in shells that aren't named, such as most elements' outer s, or in no orbital, as between the atoms."], "caution": "Some of these results are doubtful; see the notes after them.", "values": {"filled_shells": {"C 2p": {"electrons_per_atom": 2.8, "centre_eV": -5.64, "lower_mark_eV": -9.3, "upper_mark_eV": -2.7}, "H 1s": {"electrons_per_atom": 0.7, "centre_eV": -5.84, "lower_mark_eV": -10.4, "upper_mark_eV": -3.5}, "O 2p": {"electrons_per_atom": 4.3, "centre_eV": -4.75, "lower_mark_eV": -8.4, "upper_mark_eV": -2.1}, "N 2p": {"electrons_per_atom": 3.2, "centre_eV": -4.81, "lower_mark_eV": -8.9, "upper_mark_eV": -0.6}, "S 3p": {"electrons_per_atom": 3.8, "centre_eV": -3.21, "lower_mark_eV": -7.4, "upper_mark_eV": -0.5}}, "shares_within_0.3_eV_of_the_valence_band_top_percent": {"S 3p": 56, "C 2p": 38, "H 1s": 3, "N 2p": 2, "the rest": 1}, "shares_within_0.3_eV_of_the_conduction_band_bottom_percent": {"C 2p": 46, "N 2p": 27, "S 3p": 15, "O 2p": 8, "H 1s": 1, "the rest": 3}, "shares_of_the_highest_filled_state_percent": {"S 3p": 60, "C 2p": 36, "H 1s": 3, "the rest": 1}, "shares_of_the_lowest_empty_state_percent": {"C 2p": 48, "N 2p": 29, "S 3p": 11, "O 2p": 7, "H 1s": 1, "the rest": 3}}, "structure": {"cell": {"a": 7.046, "b": 8.003, "c": 12.425, "alpha": 87.63, "beta": 83.18, "gamma": 65.81}, "sites": [["C", "2i", 0.032, 0.2897, 0.153], ["C", "2i", 0.0744, 0.7709, 0.3707], ["C", "2i", 0.0922, 0.1694, 0.5321], ["C", "2i", 0.1641, 0.3974, 0.1199], ["C", "2i", 0.2852, 0.8585, 0.7635], ["C", "2i", 0.2936, 0.7204, 0.6969], ["C", "2i", 0.3201, 0.7731, 0.0564], ["C", "2i", 0.404, 0.0922, 0.8118], ["C", "2i", 0.4167, 0.2473, 0.4221], ["C", "2i", 0.4239, 0.9424, 0.7387], ["C", "2i", 0.4288, 0.1102, 0.3519], ["C", "2i", 0.4428, 0.6645, 0.6024], ["C", "2i", 0.4532, 0.6983, 0.1484], ["H", "2i", 0.0044, 0.7962, 0.2945], ["H", "2i", 0.0207, 0.1946, 0.4563], ["H", "2i", 0.0684, 0.701, 0.9096], ["H", "2i", 0.0645, 0.5414, 0.1072], ["H", "2i", 0.1299, 0.1454, 0.1658], ["H", "2i", 0.174, 0.8456, 0.369], ["H", "2i", 0.1738, 0.6249, 0.375], ["H", "2i", 0.1539, 0.8405, 0.0859], ["H", "2i", 0.1971, 0.0246, 0.5369], ["H", "2i", 0.1723, 0.9051, 0.8344], ["H", "2i", 0.2653, 0.3892, 0.1819], ["H", "2i", 0.2619, 0.3395, 0.0445], ["H", "2i", 0.3412, 0.6599, 0.0033], ["H", "2i", 0.3259, 0.0409, 0.3686], ["H", "2i", 0.366, 0.8704, 0.0082], ["H", "2i", 0.3947, 0.6174, 0.2043], ["H", "2i", 0.3838, 0.3844, 0.8807], ["O", "2i", 0.2672, 0.1515, 0.8873], ["O", "2i", 0.4465, 0.8459, 0.2144], ["N", "2i", 0.4355, 0.5262, 0.5431], ["S", "2i", 0.1263, 0.6079, 0.7218], ["S", "2i", 0.2368, 0.3111, 0.5371]], "relaxed_in": "r²SCAN+rVV10", "starting_structure": "a measured one from the Crystallography Open Database"}, "ground_state": {"method": "r²SCAN+rVV10", "program": "our DFT code", "energy_above_hull_meV_per_atom": 168, "magnetic_order": "none"}, "notes_on_the_results": {"notes": ["What a shell has below the lowest energy that is counted, as in the 2s bands of N, O and F, is left out, so its count can be short. That limit may run through a band here, so the marks and centres of H 1s may depend on it.", "The remaining notes are on the crystal's structure and ground state.", "Its volume ends 5% smaller than in the measured structure from which it began. The calculation leaves out thermal and zero-point expansion.", "In our tests on crystals of molecules, so narrow a gap in r²SCAN+rVV10 was typically 25 to 40% narrower than HSE06's, which may itself be too narrow."]}, "run_times": {"this_property": ["Our DFT code, r²SCAN+rVV10 single point with density of states (70 atoms, 48 k-points, 360-point k-mesh for the density of states): 2.6 min on 16 vCPUs (AMD EPYC)."]}}